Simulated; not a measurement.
{"formula": "Sc3Te4", "space_group": "R3m", "property": "relaxed structure and formation energy", "method": {"name": "r²SCAN+rVV10", "program": "dft", "known_error": "On layered crystals in our tests, it missed measured formation enthalpies by 0.08 eV per atom and volumes by 1.9% on average. Its competing phases and elements may have used any of our builds. Put on one zero, their energies agreed within 0.13 meV per atom in nine of ten, but about one magnetic run in fifty ended in another state."}, "notes": ["A learned potential took the relaxation's first steps, and DFT finished it. No distortion of lower symmetry was looked for, except any that an order of spins or orbitals brings, so the crystal may be unstable against one.", "The values with spin–orbit coupling rest on a further run, with no atom moved. All the others leave it out.", "The hull is built from a list of measured and predicted phases of these elements, in the same method. Most of those were relaxed by a learned potential and then loosely by DFT, which in a few left the potential's cell as it was.", "In our tests the cohesive energies of 22 transition metals missed by 0.4 eV per atom on average, and a compound carries its elements' errors in proportion.", "The states at the Fermi level are averaged over about 0.1 eV.", "A label such as Sc1 counts that element's sites, in the structure's order.", "The formation energy is relative to hcp Sc (ferromagnetic in r²SCAN+rVV10, unlike the real metal; the moments lower that metal by about 40 meV per Sc atom) and trigonal Te."], "structure": {"cell": {"a": 4.122, "c": 41.001}, "sites": [["Sc", "3a", 0, 0, 0], ["Sc", "3a", 0, 0, 0.0886], ["Sc", "3a", 0, 0, 0.5099], ["Te", "3a", 0, 0, 0.2142], ["Te", "3a", 0, 0, 0.3799], ["Te", "3a", 0, 0, 0.63], ["Te", "3a", 0, 0, 0.7976]], "relaxed_in": "r²SCAN+rVV10", "before_relaxation": {"source": "a calculated one from the Materials Project", "space_group": "R3m", "cell": {"a": 4.157, "c": 42.051}, "sites": [["Sc", "3a", 0, 0, 0], ["Sc", "3a", 0, 0, 0.087], ["Sc", "3a", 0, 0, 0.5063], ["Te", "3a", 0, 0, 0.21], ["Te", "3a", 0, 0, 0.3792], ["Te", "3a", 0, 0, 0.6305], ["Te", "3a", 0, 0, 0.7952]]}}, "values": {"formation_energy_eV_per_atom": -1.371, "energy_above_hull_meV_per_atom": 84, "cohesive_energy_eV_per_atom": 4.61, "band_gap_eV": 0.0, "states_at_fermi_level_per_eV_per_atom": 0.34, "unenhanced_sommerfeld_coefficient_mJ_per_K2_per_mol_of_atoms": 0.81, "density_g_per_cm3": 5.33, "volume_Å3_per_atom": 28.73, "magnetic_order": "none", "formation_energy_with_spin_orbit_eV_per_atom": -1.363, "band_gap_with_spin_orbit_eV": 0.0, "states_at_fermi_level_with_spin_orbit_per_eV_per_atom": 0.34, "dimensions_of_bonding": 2, "is_polar": true, "nearest_neighbours_Å": {"Sc–Te": 2.82}, "neighbours": {"Sc1 and Sc2": "6 Te at 2.82 to 3.05 Å and 1 Sc at 3.63 Å [ScTe₆ octahedron, angles 85 to 94°]", "Sc3": "6 Te (3 at 2.84 and 3 at 3.03 Å) [ScTe₆ octahedron, angles 86 to 93°]", "Te1 and Te3": "3 Sc at 2.82 to 2.84 Å", "Te2 and Te4": "6 Sc at 2.94 to 3.05 Å"}, "lowest_mixture_of_other_formulas": [{"formula": "Sc5Te6", "space_group": "P-3m1", "share_of_atoms": 0.524, "formation_energy_eV_per_atom": -1.443, "structure_is_by_analogy": true}, {"formula": "Sc2Te3", "space_group": "Fddd", "share_of_atoms": 0.476, "formation_energy_eV_per_atom": -1.442, "structure_is_from": "the Materials Project"}], "energy_above_that_mixture_meV_per_atom": 71}, "notes_on_the_results": {"notes": ["Through its 6 Te, Sc1 shares a face with 1 Sc, edges with 6 Sc, and corners with 6 Sc (Sc–Te–Sc 133°). Through its 6 Te, Sc2 shares a face with 1 Sc, edges with 9 Sc, and corners with 9 Sc (Sc–Te–Sc 133 to 178°). Through its 6 Te, Sc3 shares edges with 9 Sc, and corners with 3 Sc (Sc–Te–Sc 178°).", "The strongest bonds, judged by their lengths, form layers, and the shortest contact between those is Te–Te at 4.13 Å.", "The crystal lies 84 meV per atom above another structure of this formula, one built by analogy with a form of Y₃Te₄, in space group Pbam. That structure has a formation energy of −1.455 eV per atom and 28.5 Å³ per atom, and is listed with 14 atoms in its primitive cell. On its own mesh of k-points, that structure's gap is zero in r²SCAN+rVV10.", "No lower state came from starting with parallel or opposed spins. The first, coarse run had moments, which died in the relaxation."]}, "run_times": {"relaxation_and_ground_state": ["r²SCAN+rVV10 single point, 9 runs: from 6 s (7 atoms, 196 k-points, light settings) to 73 s (14 atoms, 100 k-points, spin-polarised, light settings) on 4 vCPUs, summing to 4.1 min.", "r²SCAN+rVV10 relaxation, 2 runs (7 atoms): 21 s (432 k-points, 4 steps) and 30 s (196 k-points, spin-polarised, 6 steps) on 4 vCPUs.", "r²SCAN+rVV10 relaxation (7 atoms, 196 k-points, spin-polarised, 6 steps): 16 s on 16 vCPUs (Intel Xeon).", "r²SCAN+rVV10 single point with band energies (7 atoms, 256 k-points, bands at 111 k-points): 15 s on 4 vCPUs (AMD EPYC).", "r²SCAN+rVV10 single point with density of states (7 atoms, 98 k-points, 784-point k-mesh for the density of states): 17 s on 4 vCPUs (Intel Xeon 6975P-C).", "r²SCAN+rVV10+SOC single point with density of states (7 atoms, 98 k-points, 784-point k-mesh for the density of states): 36 s on 16 vCPUs (Intel Xeon).", "Together these used 36 vCPU-minutes."]}}